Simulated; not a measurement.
{"formula": "Mg4MnTe4Se", "space_group": "I-4", "property": "electronic permittivity and Born charges", "method": {"name": "HSE06 perturbation theory, with the ions held, on the structure from r²SCAN+rVV10, in its magnetic order", "program": "dft", "known_error": "In our tests of HSE06 on 15 magnetic insulators, beside four in which it gave no value or didn't finish, the electronic permittivity was typically 6% from the measured one, and no crystal's mean error was much over 10%, except in two compounds of Eu, whose values were 20 and 51% too high."}, "notes": ["The indices and the reflectance, at normal incidence, hold well below the gap and above the vibrations, and the polarisability is by Clausius and Mossotti's relation. A single permittivity is a mean over directions, and the single index and the reflectance follow from the mean electronic permittivity. The principal indices are listed lowest first, and the birefringence is their spread.", "Tensors have x along a and y in the plane of a and b, and a Born tensor is that of the atom at its site's listed position, with a row for each direction of the field.", "The structure's stability wasn't tested in HSE06.", "The values leave out spin–orbit coupling.", "The remaining notes are on the crystal's structure and ground state.", "Without a U, the gap in r²SCAN+rVV10 of a compound with moments on an open d shell can be several times too narrow.", "With spin–orbit coupling a gap in r²SCAN+rVV10 is usually too narrow, so it needn't be nearer the real one than the gap without.", "r²SCAN+rVV10 can choose the wrong magnetic order, or give one to a crystal that really has none."], "caution": "Some of these results are doubtful; see the notes after them.", "values": {"electronic_permittivity": 5.05, "refractive_index": 2.25, "principal_refractive_indices": [2.247, 2.248, 2.248], "birefringence": 0.001, "reflectance_below_the_gap": 0.148, "electronic_polarisability_Å3_per_formula_unit": 43.0, "electronic_permittivity_tensor": [[5.06, 0, 0], [0, 5.06, 0], [0, 0, 5.05]], "born_charges_e": [{"site": "Mg", "mean": 1.95, "tensor": [[1.92, 0.05, 0.05], [0.05, 1.97, 0.01], [-0.08, 0.01, 1.95]]}, {"site": "Mn", "mean": 1.76, "tensor": [[1.76, -0.01, 0], [0.01, 1.76, 0], [0, 0, 1.75]]}, {"site": "Te", "mean": -1.86, "tensor": [[-1.8, 0.04, -0.01], [0.05, -1.91, -0.07], [0.05, -0.07, -1.87]]}, {"site": "Se", "mean": -2.12, "tensor": [[-2.14, 0.01, 0], [-0.01, -2.14, 0], [0, 0, -2.09]]}]}, "structure": {"cell": {"a": 9.968, "c": 6.315}, "sites": [["Mg", "8g", 0.0946, 0.3089, 0.4828], ["Mn", "2a", 0, 0, 0], ["Te", "8g", 0.0989, 0.7985, 0.7536], ["Se", "2c", 0, 0.5, 0.25]], "relaxed_in": "r²SCAN+rVV10", "starting_structure": "a calculated one, made by putting other elements into a structure from the Materials Project or the Crystallography Open Database and relaxing it with the learned potential PET-OMat"}, "ground_state": {"method": "r²SCAN+rVV10", "program": "dft", "energy_above_hull_meV_per_atom": 21, "magnetic_order": "antiferromagnetic"}, "notes_on_the_results": {"notes": ["Those differ slightly, which adds to the error of any difference between the runs, and can by itself fail a check.", "The field's k-mesh was a little too coarse. So HSE06's response is corrected by half of the change that PBEsol+U shows from that mesh to a converged one, since HSE06's electronic permittivity changed by about that share in our tests. Uncorrected, the mean electronic permittivity is 4.92.", "The remaining notes are on the crystal's structure and ground state.", "The ground state's band edges weren't searched for again with spin–orbit coupling, so its gap with that may be too wide."]}, "run_times": {"this_property": ["HSE06 single point (20 atoms, 8 k-points, spin-polarised): 87 s on 16 vCPUs (AMD EPYC).", "HSE06 DFPT permittivity and Born charges with their ground state (20 atoms, 8 k-points, spin-polarised): 31 min on 32 vCPUs (AMD EPYC).", "PBEsol+U single point, 2 runs (20 atoms, spin-polarised): 14 s (16 k-points) and 28 s (72 k-points) on 4 vCPUs (AMD EPYC 9R45).", "PBEsol+U single point with band energies, 2 runs (20 atoms, 72 k-points, spin-polarised): 25 s (bands at 3 k-points) and 3.0 min (bands at 38 k-points) on 4 vCPUs.", "PBEsol+U DFPT permittivity and Born charges with their ground state (20 atoms, 8 k-points, spin-polarised): 13 min on 4 vCPUs (Intel Xeon 6975P-C).", "PBEsol+U DFPT permittivity and Born charges with their ground state (20 atoms, 24 k-points, further k-points of its own for the field's response, spin-polarised): 8 s on one H100 GPU.", "Together these used 18 vCPU-hours and 8 s of an H100."]}}